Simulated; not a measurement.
{"material": "amorphous Nb₂O₅", "defect": "F in place of O", "method": "These results are calculated by density functional theory, in the hybrid HSE06 unless a key names another functional. The film is modelled by 6 periodic cells, with no surface, which were chosen from 8 for a low energy and a wide gap. First the learned potential PET-MAD-S 1.6 quenched them from the melt at about 60 K/ps, with springs to keep hot anions from pairing. r²SCAN then aged each by keeping whichever of over 100 local disturbances lowered it, and r²SCAN+rVV10 relaxed it to zero stress. Plain r²SCAN then relaxed its atoms once more. Each site is a random O atom of a cell. The film only relaxes about the defect, and isn't melted or annealed with it, so an impurity that was there during growth may be bonded otherwise. Our plane-wave PAW DFT code relaxed each charge at fixed volume and spin, first in r²SCAN (500 eV) from distorted starts and from the neighbouring charges' structures, and then in HSE06 (450 eV) from the best of those, at Γ. Spin–orbit coupling and zero-point motion are left out. Charged cells have Kumagai and Oba's correction, and vertical levels that of Gake et al., both in our own code, with the film's dielectric constants from perturbation theory in r²SCAN, at Γ in one to three of its cells.", "known_error": "In our tests, mostly on vacancies, H and main-group guests in oxides and nitrides, a site's thermodynamic level in HSE06 moved by 0.05 eV in VASP at the same structures (root mean square), by 0.2 in a cell four times as large, and by 0.2 with 60% more starts, which moved a mean of six sites by 0.1. Most hardly moved, and a few by 1 eV or more. Those starts moved HSE06's vertical levels by 0.4 eV, and formation energies in both HSE06 and r²SCAN by 0.2, apart from two sites in Si₃N₄. Where we compared them, HSE06's gaps of such cells lay from about 1.5 eV under measured ones (SiO₂ and AlN) to about 1 over (Nb₂O₅), so whether a level near an edge is in a real film's gap isn't settled.", "check_against_measurements": "In HSE06, eleven vertical levels in amorphous oxides were 0.9 eV from measured absorption, photoemission and detrapping energies (root mean square), which misses our bar of 0.6, though an absorption also has the attraction that these leave out. The error in a change was 1.2 eV, against 2.1 for predicting none. HSE06's thermodynamic levels in two silicate glasses failed against redox potentials in melts: under 80% of pairs were in order, and changes were worse than predicting none. A melt compensates each charge and these cells don't, and the errors follow the defect's charge, by about 1 eV for each unit.", "warnings": ["Some of these results are doubtful; see the notes after them."], "definitions": "A level is the Fermi level at which two relaxed charges are equal in energy, whatever barrier lies between them. A vertical level keeps the atoms of its first charge, and has no attraction between electron and hole. Each method's edges are its own highest filled and lowest empty levels of the same cell with nothing added. They can be tail states, and they and the film's own traps can lie on the miscoordinated atoms that a fast quench leaves. U is the level at which a charge gains an electron less that at which it loses one. It is given only at sites where every carrier is on or beside the defect, so its mean needn't be the difference of the mean levels. A carrier counts as spread if under about half of it lies in a sphere of 15 atoms' volume. So small a cell can't hold a shallow, hydrogen-like state. A state with no unpaired electron is spin-restricted. Each method has its own state of each charge, which is the lowest that it found, except that one with a spread carrier has to be 0.7 eV lower to count, and one with a carrier trapped elsewhere 0.5 eV. Charges that weren't tried can be lower, as the film itself can trap further carriers. A bond is any contact within 0.45 Å of the covalent radii's sum that no third atom bridges at over 80°. Formation energies have the Fermi level at the method's own valence edge, and exchange atoms with F₂ molecules and O₂ molecules. They leave out what the glass itself gained, where undoing the defect shows a gain. An atom's spin or share is that in its Voronoi cell.", "charges_tried": ["+1", "0", "−1"], "site": "1 of 6", "place_angstrom": [8.54, 4.27, 8.42], "bonds_of_the_O_that_was_there_in_r2scan": "Nb at 1.84, Nb at 1.96 Å", "the_host_cells_atoms_by_number_of_bonds_in_r2scan": {"Nb": {"5": 5, "6": 20, "7": 5}, "O": {"2": 46, "3": 28, "4": 1}}, "structure_before_relaxing_made_from_the_r2scan_host": {"lattice_angstrom": [[11.512, -0.015, 0.574], [-0.01, 10.748, 0.64], [0.573, 0.649, 11.351]], "positions_angstrom": {"Nb1": [6.66, 9.51, 2.52], "Nb2": [5.42, 9.87, 7.7], "Nb3": [1.35, 2.4, 8.86], "Nb4": [9.35, 10.82, 0.12], "Nb5": [4.85, 7.41, 5.69], "Nb6": [8.28, 1.23, 5.79], "Nb7": [1.37, 9.52, 9.82], "Nb8": [2.93, 7.28, 12.13], "Nb9": [1.31, 6.14, 6.34], "Nb10": [6.07, 6.37, 10.17], "Nb11": [9.18, 4.32, 4.48], "Nb12": [0.21, 3.39, 5.44], "Nb13": [8.45, 7.42, 4.72], "Nb14": [11.64, 7.8, 3.93], "Nb15": [4.45, 2.54, 7.27], "Nb16": [4.84, 9.69, 11.32], "Nb17": [7.38, 2.85, 9.11], "Nb18": [4.88, 6.33, 2.7], "Nb19": [8.22, 8.67, 9.58], "Nb20": [0.41, 5.66, 10.1], "Nb21": [8.89, 1.68, 2.22], "Nb22": [4.58, 11.41, 5.07], "Nb23": [0.83, 11.32, 3.8], "Nb24": [3.16, 1.67, 0.41], "Nb25": [9.33, 5.88, 8.01], "Nb26": [3.36, 6.82, 8.75], "Nb27": [10.09, 7.29, 0.98], "Nb28": [10.92, 9.35, 7.28], "Nb29": [5.66, 3.29, 1.01], "Nb30": [5.6, 3.68, 4.57], "O31": [0.55, 2.57, 7.08], "O32": [9.12, 7.92, 11.44], "O33": [4.17, 7.73, 4.01], "O34": [11.04, 6.0, 12.29], "O35": [8.21, 5.82, 3.73], "O36": [5.47, 10.42, 3.51], "O37": [7.19, 9.56, 8.24], "O38": [9.99, 12.15, 1.37], "O39": [10.49, 0.82, -1.7], "O40": [3.96, 7.71, 1.37], "O41": [9.75, 2.8, 5.75], "O42": [4.13, 2.53, 5.24], "O43": [11.93, 7.79, 10.79], "O44": [4.77, 5.55, 8.98], "O45": [2.79, 2.76, 10.28], "O46": [1.93, 0.61, 9.08], "O47": [2.37, 6.08, 10.71], "O48": [7.7, 6.59, 9.14], "O49": [9.35, 10.58, 6.9], "O50": [2.84, 3.19, 7.82], "O51": [5.41, 2.15, 3.33], "O52": [1.75, 4.51, 5.46], "O53": [2.94, 11.13, 4.53], "O54": [3.98, 11.17, 11.95], "O55": [4.82, 10.13, 9.47], "O56": [0.87, 9.41, 3.04], "O57": [3.27, 6.6, 6.67], "O58": [9.48, 3.37, 2.92], "O59": [10.19, 8.12, 5.31], "O60": [9.85, 7.58, 2.89], "O61": [4.17, 11.39, 7.31], "O62": [0.89, 2.18, 4.26], "O63": [4.3, 7.54, 10.4], "O64": [8.35, 1.92, 10.3], "O65": [7.4, 3.32, 4.95], "O66": [10.93, 4.8, 4.67], "O67": [11.14, 9.9, 11.85], "O68": [8.16, 10.55, 1.92], "O69": [0.44, 10.28, 5.51], "O70": [10.45, 5.92, 9.6], "O71": [6.74, 7.34, 5.71], "O72": [7.89, 1.93, 7.56], "O73": [4.99, 5.6, 4.65], "O74": [9.43, 8.01, 8.16], "O75": [6.58, 8.27, 10.51], "O76": [-0.81, 0.88, 2.57], "O77": [0.7, 6.99, 1.65], "O78": [1.66, 5.92, 8.36], "O79": [6.46, 0.56, 5.78], "O80": [6.72, 4.38, 10.44], "O81": [8.93, 10.21, 10.26], "O82": [5.55, 2.26, 8.82], "O83": [5.95, 6.1, 12.02], "O84": [4.77, 9.42, 5.85], "O85": [6.32, 7.53, 2.49], "O86": [0.52, 3.81, 9.87], "O87": [3.72, 3.36, 1.14], "O88": [3.06, 5.69, 2.24], "O89": [11.55, 9.89, 8.91], "O90": [4.96, 7.95, 7.81], "O91": [5.75, 4.5, 2.75], "O92": [1.84, 1.26, 1.68], "O93": [11.93, 7.75, 7.34], "O94": [2.58, 9.11, 11.28], "O95": [8.25, 1.01, 3.88], "O96": [8.87, 5.9, 6.17], "O97": [5.19, 1.59, 0.39], "O98": [5.5, 3.93, 6.63], "O99": [2.48, 8.59, 8.67], "O100": [11.13, 5.18, 7.26], "O101": [6.44, 10.24, 12.13], "O102": [7.82, 9.0, 4.05], "O103": [1.27, 6.96, 4.52], "O104": [7.43, 2.61, 1.48], "F105": [8.54, 4.27, 8.42]}}, "gap_in_hse06_ev": 4.23, "gap_in_r2scan_ev": 3.12, "levels": [{"charges": "+1/0", "above_valence_edge_in_hse06_ev": 3.8, "below_conduction_edge_in_hse06_ev": 0.43, "above_valence_edge_in_r2scan_ev": 3.14, "notes_on_hse06": ["Here the spin changes on the atoms beside the F, and hardly on the F itself."]}, {"charges": "0/−1", "above_valence_edge_in_hse06_ev": 4.11, "below_conduction_edge_in_hse06_ev": 0.12, "above_valence_edge_in_r2scan_ev": 2.97, "notes_on_hse06": ["Here the spin changes on the atoms beside the F, and hardly on the F itself."]}], "vertical_levels": [{"from_charge": "0", "to_charge": "+1", "above_valence_edge_in_hse06_ev": 2.61, "below_conduction_edge_in_hse06_ev": 1.62}, {"from_charge": "−1", "to_charge": "0", "above_valence_edge_in_hse06_ev": 3.19, "below_conduction_edge_in_hse06_ev": 1.04}], "u_by_charge_in_hse06_ev": {"0": 0.31}, "states_in_hse06": [{"charge": "+1", "unpaired_electrons": 0, "lowest_of_the_charges_tried_at_fermi_levels": "below 3.80 eV", "formation_energy_in_hse06_ev": -3.76, "formation_energy_in_r2scan_ev": -3.05, "correction_included_in_hse06_ev": 0.03, "bonds_of_the_added_F": "Nb at 2.03, Nb at 2.16 Å", "unpaired_electrons_tried_in_either_method": [0], "starts": {"HSE06": 1, "r²SCAN": 7}, "largest_force_ev_per_angstrom": 0.029, "relaxed_positions_of_atoms_that_moved_over_0.15_angstrom": {"Nb19": [8.07, 8.68, 9.68], "Nb25": [9.64, 6.23, 7.99], "Nb26": [3.5, 6.86, 8.57], "O37": [7.1, 9.65, 8.35], "O44": [4.91, 5.56, 8.77], "O47": [2.14, 5.8, 11.14], "O57": [3.23, 6.69, 6.49], "O63": [4.13, 7.23, 10.34], "O72": [7.98, 2.09, 7.51], "O74": [9.26, 8.17, 8.18], "O75": [6.43, 8.19, 10.48], "O89": [11.56, 9.74, 8.86], "O93": [11.34, 7.38, 7.44], "O100": [11.17, 5.01, 7.34], "O103": [1.15, 7.08, 4.67], "F105": [8.65, 4.37, 8.46]}}, {"charge": "0", "unpaired_electrons": 1, "carriers": "on or beside the defect", "lowest_of_the_charges_tried_at_fermi_levels": "above 3.80 eV and below 4.11 eV", "formation_energy_in_hse06_ev": 0.04, "formation_energy_in_r2scan_ev": 0.09, "bonds_of_the_added_F": "Nb at 2.03, Nb at 2.07 Å", "atoms_with_most_spin": [{"atom": "Nb25", "spin": 0.74, "from_the_added_atom_angstrom": 2.1, "bonds": "O at 1.88, O at 1.99, O at 2.04, F at 2.07, O at 2.08, O at 2.20 Å"}], "unpaired_electrons_tried_in_either_method": [1], "starts": {"HSE06": 3, "r²SCAN": 12}, "largest_force_ev_per_angstrom": 0.03, "relaxed_positions_of_atoms_that_moved_over_0.15_angstrom": {"Nb25": [9.29, 6.04, 7.97], "F105": [8.69, 4.17, 8.64]}}, {"charge": "−1", "unpaired_electrons": 2, "carriers": "on or beside the defect", "lowest_of_the_charges_tried_at_fermi_levels": "above 4.11 eV", "formation_energy_in_hse06_ev": 4.15, "formation_energy_in_r2scan_ev": 3.06, "correction_included_in_hse06_ev": 0.03, "bonds_of_the_added_F": "Nb at 2.03, Nb at 2.05 Å", "atoms_with_most_spin": [{"atom": "Nb25", "spin": 0.75, "from_the_added_atom_angstrom": 2.1, "bonds": "O at 1.88, O at 1.99, O at 2.04, F at 2.05, O at 2.08, O at 2.20 Å"}, {"atom": "Nb17", "spin": 0.64, "from_the_added_atom_angstrom": 2.0, "bonds": "O at 1.77, O at 1.96, O at 1.98, F at 2.03, O at 2.14 Å"}, {"atom": "Nb6", "spin": 0.1, "from_the_added_atom_angstrom": 3.9, "bonds": "O at 1.82, O at 1.84, O at 1.96, O at 1.99, O at 2.18, O at 2.43 Å"}], "other_minima": [{"uncorrected_energy_over_this_in_hse06_ev": -0.32, "unpaired_electrons": 2, "carriers": "some trapped elsewhere in the film"}, {"uncorrected_energy_over_this_in_hse06_ev": -0.16, "unpaired_electrons": 2, "carriers": "some trapped elsewhere in the film"}, {"uncorrected_energy_over_this_in_hse06_ev": -0.15, "unpaired_electrons": 2, "carriers": "some trapped elsewhere in the film"}, {"uncorrected_energy_over_this_in_hse06_ev": 0.17, "unpaired_electrons": 0, "carriers": "some trapped elsewhere in the film"}], "unpaired_electrons_tried_in_either_method": [0, 2], "starts": {"HSE06": 5, "r²SCAN": 17}, "largest_force_ev_per_angstrom": 0.015, "relaxed_positions_of_atoms_that_moved_over_0.15_angstrom": {"Nb25": [9.29, 6.03, 7.97], "F105": [8.73, 4.13, 8.49]}}], "notes_on_the_results": {"warnings": ["A later check found that this learned potential's quench tends to leave Nb₂O₅ too open. We haven't tested how that affects the defects."]}}